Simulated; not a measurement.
{"formula": "Pd6PtAu5", "space_group": "Immm", "property": "electric field gradients and quadrupole couplings", "method": {"name": "r²SCAN", "program": "dft", "known_error": "In our tests on 74 crystals, 83 quadrupole couplings of various elements lay typically 10% from the measured ones, and within 25% four times in five, though small ones can be far off."}, "notes": ["Spin–orbit coupling is left out, which can move the gradients at and beside Pt and Au. In our tests it moved some heavy elements' by next to nothing, and Bi's in Bi₂Se₃ by over half."], "caution": "Some of these results are doubtful; see the notes after them.", "values": {"sites": null}, "structure": {"cell": {"a": 4, "b": 7.93, "c": 12.088}, "sites": [["Pd", "4g", 0, 0.2451, 0], ["Pd", "8l", 0, 0.2518, 0.3342], ["Pt", "2b", 0, 0.5, 0.5], ["Au", "2c", 0.5, 0.5, 0], ["Au", "4i", 0, 0, 0.1664], ["Au", "4j", 0.5, 0, 0.334]], "relaxed_in": "r²SCAN", "starting_structure": "a calculated one from the Alexandria database"}, "ground_state": {"method": "r²SCAN", "program": "dft", "energy_above_hull_meV_per_atom": 30, "magnetic_order": "none"}, "notes_on_the_results": {"notes": ["The gradients are for atoms at rest. Vzz is the tensor's principal value of largest size, in 10²¹ V/m², and η its asymmetry. C_Q is the size of eQVzz/h, for ¹⁹⁷Au, which has spin 3/2 and Q = +547 mb (Stone, IAEA, INDC(NDS)-0833, 2021). A site's number counts its element's sites in the structure's order. None is given as a value, since a gradient at Au didn't settle.", "At Au1, Vzz = −3.28 along c and η = 0.01, so ¹⁹⁷Au has C_Q = 43.3 MHz and its NQR line at 21.7 MHz. A coarser mesh of k-points changes it by 6%.", "At Au2, Vzz = −1.36 along a and η = 0.29, so ¹⁹⁷Au has C_Q = 17.9 MHz and its NQR line at 9.10 MHz. A coarser mesh of k-points changes it by 23%.", "The gradient at Au3 didn't settle, since its Vzz of about +0.87 changes by 0.32 on a coarser mesh of k-points.", "By Löwdin's projections, Au1's d orbitals hold 9.73 electrons, and dxy + dx²−y² − (dxz + dyz)/2 − dz² is −0.01, with z along the axis of Vzz; Au2's d orbitals hold 9.71 electrons, and dxy + dx²−y² − (dxz + dyz)/2 − dz² is 0.00, with z along the axis of Vzz. These counts move charge from anions to cations, so they compare only between sites with like neighbours, and to about 0.03 electron. A positive imbalance makes Vzz more positive, but uneven p orbitals, which aren't counted, often outweigh it.", "Vzz at other sites: Pd1 +2.21, Pd2 −2.22, Pt −4.86.", "At another element's site that isn't called unsure, a coarser mesh of k-points may change the gradient by up to a quarter, or by 0.04 × 10²¹ V/m² where it is small."]}, "run_times": {"this_property": ["r²SCAN single point with electric field gradients, 2 runs (12 atoms, 800 eV cutoff): 28 s (1,080 k-points) and 59 s (540 k-points) on 16 vCPUs.", "r²SCAN single point (12 atoms, 432 k-points): 74 s on 4 vCPUs (Intel Xeon).", "Together these used 28 vCPU-minutes."]}}